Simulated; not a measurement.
{"formula": "Fe3(SO4)2(OH)5·2H2O", "space_group": "P1", "property": "relaxed structure and formation energy", "method": {"name": "r²SCAN+U+rVV10 (U = 2.5 eV on Fe)", "program": "dft", "known_error": "On oxides and halides with a U in our tests, it missed measured formation enthalpies by 0.03 eV per atom and volumes by 2% on average. Its competing phases and elements may have used any of our builds. Put on one zero, their energies agreed within 0.13 meV per atom in nine of ten, but about one magnetic run in fifty ended in another state."}, "notes": ["A learned potential took the relaxation's first steps, and DFT finished it. No distortion of lower symmetry was looked for, except any that an order of spins or orbitals brings, so the crystal may be unstable against one.", "The hull is built from a list of measured and predicted phases of these elements, in the same method. Most of those were relaxed by a learned potential and then loosely by DFT, which in a few left the potential's cell as it was.", "The energies of the metals with a U, and of O₂, F₂ and Cl₂, each have a shift that is fitted to measured formation enthalpies.", "The formation energy leaves out zero-point energy, which matters with so much hydrogen.", "A label such as Fe1 counts that element's sites, in the structure's order.", "The formation energy is relative to Fe's fitted energy, H₂ molecules, orthorhombic S₈ and O₂'s fitted energy.", "Its gap is called direct or indirect in the zone of the magnetic cell, which is twice as large as the crystal's primitive cell and folds its bands.", "In our tests on oxides, the gap in r²SCAN with a U missed measured ones by 0.5 eV on average, and was about as often too wide as too narrow.", "r²SCAN+U+rVV10 can choose the wrong magnetic order, or give one to a crystal that really has none."], "caution": "Some of these results are doubtful; see the notes after them.", "values": {"formation_energy_eV_per_atom": -1.391, "energy_above_hull_meV_per_atom": 0, "band_gap_eV": 2.65, "gap_is_direct": false, "least_direct_gap_eV": 2.67, "density_g_per_cm3": 3.04, "volume_Å3_per_atom": 9.04, "magnetic_order": "antiferromagnetic", "kind_of_order_is_decided_in_this_method": true, "net_moment_μB_per_formula_unit": 0.0, "dimensions_of_bonding": 2, "is_polar": true, "nearest_neighbours_Å": {"H–O": 0.97, "S–O": 1.46, "Fe–O": 1.94}, "neighbours": {"Fe1, Fe2 and Fe3": "6 O at 1.94 to 2.18 Å [FeO₆ octahedron, uneven bonds, angles 81 to 95°]", "H1 and H7": "1 O at 0.97 Å, facing 1 O at 2.08 to 2.24 Å (O–H···O 114 to 173°)", "H2, H3, H4, H5, H6 and H8": "1 O at 0.98 Å, facing 1 O at 1.76 to 1.95 Å (O–H···O 159 to 176°)", "H9": "2 O at 1.10 and 1.35 Å (176° apart)", "S1 and S2": "4 O at 1.46 to 1.49 Å", "O1, O4, O5, O10 and O11": "1 H at 0.97 to 0.98 Å and 2 Fe at 1.94 to 2.04 Å (Fe–O–Fe 132 to 138°)", "O2, O3, O7, O8, O12 and O13": "1 S at 1.48 to 1.49 Å and 1 Fe at 2.03 to 2.06 Å (S–O–Fe 128 to 132°)", "O6 and O9": "1 S at 1.46 to 1.47 Å", "O14": "2 H at 0.98 and 1.10 Å (107° apart) and 2 Fe at 2.15 and 2.18 Å (Fe–O–Fe 129°)", "O15": "3 H (1 at 0.97, 1 at 0.98 and 1 at 1.35 Å)"}, "shortest_distances_of_other_pairs_Å": {"Fe–Fe": 3.56}, "lowest_mixture_of_other_formulas": [{"formula": "Fe2O(SO4)2·7H2O", "space_group": "P-1", "share_of_atoms": 0.586, "formation_energy_eV_per_atom": -1.301, "structure_is_from": "the Materials Project"}, {"formula": "Fe(SO4)(OH)", "space_group": "C2/c", "share_of_atoms": 0.276, "formation_energy_eV_per_atom": -1.529, "structure_is_from": "OQMD"}, {"formula": "FeO(OH)", "space_group": "Pnma", "share_of_atoms": 0.138, "formation_energy_eV_per_atom": -1.494, "structure_is_from": "the Materials Project"}], "energy_above_that_mixture_meV_per_atom": -1}, "measured": ["Measured on (H3O)Fe3(SO4)2(OH)6 (hydronium jarosite, R-3m): density 3.01 g/cm³."], "structure": {"cell": {"a": 6.964, "b": 7.007, "c": 7.072, "alpha": 64.18, "beta": 63.08, "gamma": 62.95}, "sites": [["Fe", "1a", 0, 0, 0], ["Fe", "1a", 0.0041, 0.5253, 0.4784], ["Fe", "1a", 0.4943, 0.0137, 0.4959], ["H", "1a", 0.1299, 0.9594, 0.4499], ["H", "1a", 0.2932, 0.6988, 0.1731], ["H", "1a", 0.3017, 0.3109, 0.216], ["H", "1a", 0.3089, 0.7356, 0.7949], ["H", "1a", 0.6833, 0.2991, 0.1835], ["H", "1a", 0.7037, 0.3233, 0.7927], ["H", "1a", 0.7687, 0.7843, 0.7002], ["H", "1a", 0.901, 0.0921, 0.3944], ["H", "1a", 0.9079, 0.1582, 0.6356], ["S", "1a", 0.2985, 0.3269, 0.8059], ["S", "1a", 0.6772, 0.7002, 0.191], ["O", "1a", 0.1264, 0.7466, 0.2198], ["O", "1a", 0.1565, 0.1916, 0.9928], ["O", "1a", 0.157, 0.5156, 0.6701], ["O", "1a", 0.2564, 0.8988, 0.7557], ["O", "1a", 0.2647, 0.2807, 0.3747], ["O", "1a", 0.3867, 0.415, 0.8931], ["O", "1a", 0.4826, 0.8435, 0.3303], ["O", "1a", 0.4935, 0.1856, 0.6672], ["O", "1a", 0.5901, 0.6075, 0.1092], ["O", "1a", 0.7313, 0.7463, 0.607], ["O", "1a", 0.7369, 0.1354, 0.2299], ["O", "1a", 0.8152, 0.8388, 0.002], ["O", "1a", 0.821, 0.5154, 0.3263], ["O", "1a", 0.8702, 0.2592, 0.7382], ["O", "1a", 0.9675, 0.0236, 0.514]], "relaxed_in": "r²SCAN+U+rVV10 (U = 2.5 eV on Fe)", "before_relaxation": {"source": "a calculated one from the Materials Cloud three-dimensional crystals database, as copied in the data set Massive Atomic Diversity", "space_group": "R3m", "cell": {"a": 7.248, "c": 16.789}, "sites": [["Fe", "9b", 0.1648, 0.8352, 0], ["H", "9b", 0.072, 0.928, 0.203], ["H", "9b", 0.1352, 0.8648, 0.724], ["H", "9b", 0.204, 0.796, 0.2804], ["S", "3a", 0, 0, 0.4783], ["S", "3a", 0, 0, 0.8534], ["O", "3a", 0, 0, 0.1752], ["O", "3a", 0, 0, 0.5672], ["O", "3a", 0, 0, 0.7645], ["O", "9b", 0.1122, 0.8878, 0.8822], ["O", "9b", 0.1283, 0.8717, 0.2984], ["O", "9b", 0.2028, 0.7972, 0.6929], ["O", "9b", 0.221, 0.779, 0.1161]]}}, "notes_on_the_results": {"notes": ["The crystal's relaxation began in space group R3m with 29 atoms in the primitive cell, and didn't keep that symmetry.", "Through its 6 O, each Fe shares corners with 4 Fe (Fe–O–Fe 129 to 138°) and 2 S. Through its 4 O, each S shares corners with 3 Fe.", "The strongest bonds, judged by their lengths, form layers, and the shortest contact between those is H–O at 1.76 Å. Between atoms other than H it is O–O at 2.74 Å.", "Another structure of this formula, one from the Materials Project in space group R3m, lies 8 meV per atom above the crystal.", "In rougher runs, whose k-points may differ, another magnetic order lies only 0.4 meV per Fe above the one that is given, and has a gap in r²SCAN+U+rVV10 that is about 0.3 eV narrower.", "Occupations of the d shells' natural orbitals, out of 1 for each spin, with U = 2.5 eV on Fe: Fe2, majority 1.00 × 3, 0.99 × 2 and minority 0.27, 0.21, 0.11, 0.08, 0.05; Fe1, majority 1.00 × 3, 0.99 × 2 and minority 0.26, 0.22, 0.11, 0.09, 0.04; Fe3, majority 1.00 × 3, 0.99 × 2 and minority 0.27, 0.22, 0.10, 0.08, 0.05."]}, "run_times": {"relaxation_and_ground_state": ["The learned potential PET-OMat, first guess at the structure, which DFT may not use (29 atoms): 14 s on 4 vCPUs (Intel Xeon).", "r²SCAN+U+rVV10 single point, 23 runs (spin-polarised): from 8 s (29 atoms, 50 k-points) to 72 s (58 atoms, 32 k-points, light settings) on 16 vCPUs (AMD EPYC), summing to 9.4 min.", "r²SCAN+U+rVV10 single point (29 atoms, 50 k-points, light settings): 15 s on 4 vCPUs (AMD EPYC).", "r²SCAN+U+rVV10 relaxation, 11 runs (spin-polarised): from 20 s (29 atoms, 175 k-points, 2 steps) to 3.0 min (58 atoms, 24 k-points, 26 steps) on 16 vCPUs (AMD EPYC), summing to 16 min.", "r²SCAN+U+rVV10 search for the lowest filling of the orbitals (29 atoms, 16 k-points, spin-polarised, light settings): 54 s on 4 vCPUs (AMD EPYC).", "r²SCAN+U+rVV10 single point with band energies, 2 runs (58 atoms, 90 k-points, spin-polarised): 2.5 min (bands at 14 k-points) and 3.6 min (bands at 89 k-points) on 16 vCPUs (AMD EPYC).", "Together these used 8.5 vCPU-hours."]}}